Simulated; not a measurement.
{"material": "amorphous Hf₄₈La₃₇Al₁₅ oxide", "family": "amorphous high-κ oxides", "design": {"base": "Hf", "second": "La", "second_percent": 37, "third": "Al", "third_percent": 15, "fourth": null, "fourth_percent": 0, "nitrogen": 0}, "nominal_atomic_percent": {"Al": 5.47, "Hf": 17.52, "La": 13.5, "O": 63.5}, "method": "The learned potential PET-MAD-S 1.6 cooled 6 melts of about 100 atoms (starting temperature 4400 to 4500 K) at 97 to 99 K/ps, with its pressure corrected to DFT's, to 45% of their starting temperature, and then to 300 K in a few ps. r²SCAN+rVV10 then relaxed each glass's atoms and volume at 0 K. Springs kept the hot anions from pairing. So fast a quench leaves more disorder than a real glass has, and the composition may really crystallise or unmix. VASP then calculated the cells in r²SCAN+rVV10 at one k-point, without spin. A cell counts as relaxed if no force is over 0.15 eV/Å. A learned potential proposes how the ions follow a strain or a field, and directions in which it slides are pinned. That can leave one cell's modulus a fifth too high. The moduli are Voigt's averages, an upper bound. Neighbours are counted within 1.32 times the cation's usual distance to its three nearest anions, and their means are over the cations. The mean bond length averages each kind of bond's median. The formation energy is from the elements' crystals and molecules, whose runs had their own cutoff and k-meshes, with no correction. The electrons' responses are plain r²SCAN's. The spectrum is of independent electrons on a finer mesh, with the empty bands raised by HSE06's shift. Tauc's line is fitted where α is 30,000 to 200,000 per cm, and no gap is given where it ends well below the cells' lowest transitions. The index is at 633 nm, from ε∞ in a finite field, with that spectrum's dispersion.", "check_against_measurements": {"summary": "Against measurements on dense films and bulk glasses of oxides and oxynitrides, this method's mean error, and its root-mean-square error in a change, were: density 1% low and 5% (45 cases); Young's modulus 18% low and 21% (29 cases); index 1% high and 3% (34 cases); dielectric constant κ 3% low and 37% (76 cases); Tauc gap 13% low and 23% (31 cases, and 1 with no value). Over amorphous materials of all sorts, they were 1% high and 2% for 50 bond lengths, and 1% high and 13% for 53 coordination numbers. No formation energy or thermal conductivity was compared.", "properties": {"density": {"bar": "met", "least_change_taken_as_resolved": "12%"}, "Young's modulus": {"bar": "missed, with an error in a change of 21% (23% among films), against a bar of 11% and 64% for predicting no change", "least_change_taken_as_resolved": "26%"}, "refractive index": {"bar": "missed, with an error in a change of 4.1% among films, against a bar of 3.5% and 19% for predicting no change", "least_change_taken_as_resolved": "7%"}, "dielectric constant κ": {"bar": "missed, with an error in a change of 37% (45% among films), against a bar of 15% and 90% for predicting no change", "least_change_taken_as_resolved": "57%"}, "Tauc gap": {"bar": "missed, with an error in a change of 23%, against a bar of 9% and 39% for predicting no change", "least_change_taken_as_resolved": "26%"}, "mean bond length": {"bar": "missed, with an error in a change of 2.7% among films, against a bar of 2% and 22% for predicting no change", "least_change_taken_as_resolved": "4%"}, "mean coordination number": {"bar": "missed, with an error in a change of 13% (15% among films), against a bar of 10% and 69% for predicting no change", "least_change_taken_as_resolved": "17%"}}}, "known_limit": "In the comparison with measurements, five of nine films with much La or Zr had a calculated κ of 1.6 to 1.8 times the measured one, though two of LaLuO₃ had a third too little. So a rise in κ that comes from adding either may not be real.", "density_g_per_cm3": {"mean": 7.332, "standard_error": 0.036, "cells": 6}, "youngs_modulus_gpa": {"mean": 105.653, "standard_error": 1.89, "cells": 6}, "refractive_index": {"mean": 2.01, "standard_error": 0.005, "cells": 4}, "static_dielectric_constant": {"mean": 19.947, "standard_error": 0.593, "cells": 4}, "tauc_gap_ev": {"mean": 5.565, "standard_error": 0.045, "cells": 4}, "mean_coordination": {"mean": 6.205, "standard_error": 0.052, "cells": 6}, "mean_bond_length_angstrom": {"mean": 2.231, "standard_error": 0.007, "cells": 6}, "formation_energy_ev_per_atom": {"mean": -3.685, "standard_error": 0.003, "cells": 6}, "reuss_lower_bound_on_youngs_modulus_gpa": 92.723, "neighbours": {"Al": {"O": {"number": 4.455, "median_distance_angstrom": 1.791}}, "Hf": {"O": {"number": 6.029, "median_distance_angstrom": 2.089}}, "La": {"O": {"number": 7.148, "median_distance_angstrom": 2.498}}, "O": {"Al": {"number": 0.386, "median_distance_angstrom": 1.791}, "Hf": {"number": 1.661, "median_distance_angstrom": 2.089}, "La": {"number": 1.52, "median_distance_angstrom": 2.498}}}, "spectrum": {"note": "Near and below the gap it includes the defect states that so fast a quench leaves.", "photon_energy_ev": [4.6, 5.1, 5.6, 6.1, 6.6, 7.1, 7.6, 8.1, 8.6], "epsilon_2": [0.0, 0.0, 0.05, 0.381, 1.436, 3.144, 4.171, 4.558, 4.779]}, "notes_on_the_results": {"remarks": ["HSE06's highest filled and lowest empty levels at Γ, which may be a defect's, lie 5.31, 5.22, 5.30, 5.45 eV apart in the cells. It puts the six levels on each side of the gap 1.15 eV further apart, on average, than r²SCAN does.", "Tauc's line is fitted to the cells' mean r²SCAN spectrum of independent electrons, raised by that much, where α is 30,000 to 200,000 cm⁻¹. α first reaches 10,000 cm⁻¹ at 5.70 eV and 100,000 cm⁻¹ at 6.35 eV.", "The cells' own indices are 2.018, 2.020, 2.003, 1.999, and those cells' mean density is 7.303 g/cm³."]}, "run_times": ["melt and quench on the learned potential PET-MAD-S 1.6 (with VASP's single points, to correct its pressure), 6 runs (96 to 104 atoms): 7,357 to 12,151 s each on 4 vCPUs (AMD EPYC).", "r²SCAN+rVV10 relaxation in VASP, 6 runs (96 to 104 atoms): 621 to 2,194 s each on 16 vCPUs (AMD EPYC, Intel Xeon).", "r²SCAN response to a field in VASP, 4 runs (96 to 104 atoms): 1,416 to 3,282 s each on 16 vCPUs (AMD EPYC, Intel Xeon).", "r²SCAN+rVV10 force constants in VASP, 4 runs (96 to 104 atoms): 883 to 1,784 s each on 16 vCPUs (AMD EPYC, Intel Xeon).", "r²SCAN+rVV10 elastic constants in VASP, 6 runs (96 to 104 atoms): 1,589 to 5,209 s each on 16 vCPUs (AMD EPYC, Intel Xeon).", "HSE06 levels in VASP, 4 runs (96 to 104 atoms): 322 to 512 s each on 16 vCPUs (AMD EPYC, Intel Xeon).", "r²SCAN optical spectrum in VASP, 4 runs (96 to 104 atoms): 1,079 to 1,637 s each on 16 vCPUs (AMD EPYC, Intel Xeon)."]}